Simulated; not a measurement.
{"formula": "C3H14Cl5N", "space_group": "Cc", "property": "orbital make-up of the electronic states", "method": {"name": "r²SCAN+rVV10, with Löwdin's projections of the states", "program": "our DFT code", "known_error": "In our tests on 61 crystals, our DFT code and VASP agreed within 0.05 eV on a centre and 1 point on a share nine times in ten, but another choice of orbitals often changes a share by 10 to 60% of itself, and typically moves a centre by 0.1 eV, or by 0.3 for an early metal's d and 0.7 for a metal's p."}, "notes": ["Our DFT code projects the states on free atoms' orbitals, made orthogonal by Löwdin's method, and our own script averages over energy, so counts and shares are approximate.", "A shell's centre is the mean energy of the middle 80% of its filled states, over all its element's atoms, and its marks are the means around their 10% and 90% points. Its count includes its share of the bonds, so a formally empty shell has one too.", "Energies are from the valence-band top, and states are counted down to −12 eV. A shell may have gaps between its marks, so its centre is a mean and needn't be a level. Weight in a distant band can pull a mark far out, and the centre too.", "The shares of the highest filled and the lowest empty state are means over any states that are degenerate with them. Those within 0.3 eV can differ, since a flatter band nearby can outweigh that state.", "The rest of the states lies in shells that aren't named, such as most elements' outer s, or in no orbital, as between the atoms.", "The remaining notes are on the crystal's structure and ground state.", "In a crystal of molecules, the gap in r²SCAN+rVV10 was typically 35 to 45% narrower than by G₀W₀ in our tests."], "caution": "Some of these results are doubtful; see the notes after them.", "structure": {"cell": {"a": 7.201, "b": 13.183, "c": 12.088, "beta": 106.04}, "sites": [["C", "4a", 0, 0.0715, 0], ["C", "4a", 0.1955, 0.2245, -0.0009], ["C", "4a", 0.2422, 0.1255, 0.1767], ["H", "4a", -0.0011, 0.2035, 0.0905], ["H", "4a", 0.108, 0.0239, 0.9779], ["H", "4a", 0.086, 0.2525, 0.9243], ["H", "4a", 0.1154, 0.2843, 0.3614], ["H", "4a", 0.1656, 0.0843, 0.2284], ["H", "4a", 0.1934, 0.4894, 0.7388], ["H", "4a", 0.2549, 0.1323, 0.7138], ["H", "4a", 0.2671, 0.2871, 0.0525], ["H", "4a", 0.3008, 0.1784, 0.9726], ["H", "4a", 0.3139, 0.192, 0.2223], ["H", "4a", 0.3474, 0.0766, 0.1537], ["H", "4a", 0.3984, 0.4002, 0.4222], ["H", "4a", 0.4244, 0.4702, 0.5518], ["H", "4a", 0.502, 0.0634, 0.5456], ["N", "4a", 0.1007, 0.1594, 0.0683], ["Cl", "4a", 0.0385, 0.3665, 0.2087], ["Cl", "4a", 0.0729, 0.1279, 0.7177], ["Cl", "4a", 0.1668, 0.2306, 0.4573], ["Cl", "4a", 0.2754, 0.3998, 0.7529], ["Cl", "4a", 0.4905, 0.011, 0.4515]], "relaxed_in": "r²SCAN+rVV10", "starting_structure": "a calculated one from the Materials Project"}, "values": {"filled_shells": {"C 2p": {"electrons_per_atom": 3.2, "centre_eV": -3.65, "lower_mark_eV": -6.3, "upper_mark_eV": -2.5}, "H 1s": {"electrons_per_atom": 0.7, "centre_eV": -4.74, "lower_mark_eV": -11.1, "upper_mark_eV": -2.7}, "N 2p": {"electrons_per_atom": 3.8, "centre_eV": -7.05, "lower_mark_eV": -11.9, "upper_mark_eV": -2.8}, "Cl 3p": {"electrons_per_atom": 5.4, "centre_eV": -1.02, "lower_mark_eV": -4.4, "upper_mark_eV": -0.1}}, "shares_within_0.3_eV_of_the_valence_band_top_percent": {"Cl 3p": 98, "C 2p": 1, "the rest": 1}, "shares_within_0.3_eV_of_the_conduction_band_bottom_percent": {"H 1s": 55, "Cl 3p": 17, "C 2p": 2, "N 2p": 1, "the rest": 25}, "shares_of_the_highest_filled_state_percent": {"Cl 3p": 99}, "shares_of_the_lowest_empty_state_percent": {"H 1s": 56, "Cl 3p": 16, "C 2p": 1, "N 2p": 1, "the rest": 26}}, "ground_state": {"method": "r²SCAN+rVV10", "program": "our DFT code", "energy_above_hull_meV_per_atom": 50, "magnetic_order": "none"}, "notes_on_the_results": {"notes": ["What a shell has below the lowest energy that is counted, as in the 2s bands of N, O and F, is left out, so its count can be short. That limit may run through a band here, so the marks and centres of H 1s and N 2p may depend on it."]}, "run_times": {"this_property": ["Our DFT code, r²SCAN+rVV10 single point with density of states (46 atoms, 48 k-points, 405-point k-mesh for the density of states): 2.2 min on 16 vCPUs (AMD EPYC)."]}}